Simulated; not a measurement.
{"material": "amorphous Hf₇₇Si₂₃ oxynitride with 25% N", "family": "amorphous high-κ oxides", "design": {"base": "Hf", "second": "Si", "second_percent": 23, "third": null, "third_percent": 0, "fourth": null, "fourth_percent": 0, "nitrogen": 25}, "nominal_atomic_percent": {"Hf": 27.72, "N": 16.0, "O": 48.0, "Si": 8.28}, "method": "One cell of this glass, which learned potentials quenched from the melt and DFT then relaxed. One cell's values scatter about the glass's. Springs kept the hot anions from pairing. So fast a quench leaves more disorder than a real glass has, and the composition may really crystallise or unmix. VASP then calculated the cells in r²SCAN+rVV10 at one k-point, without spin. A cell counts as relaxed if no force is over 0.15 eV/Å. A learned potential proposes how the ions follow a strain or a field, and directions in which it slides are pinned. That can leave one cell's modulus a fifth too high. The moduli are Voigt's averages, an upper bound. Neighbours are counted within 1.32 times the cation's usual distance to its three nearest anions, and their means are over the cations. The mean bond length averages each kind of bond's median. The formation energy is from the elements' crystals and molecules, whose runs had their own cutoff and k-meshes, with no correction. The electrons' responses are plain r²SCAN's. The spectrum is of independent electrons on a finer mesh, with the empty bands raised by HSE06's shift. Tauc's line is fitted where α is 30,000 to 200,000 per cm, and no gap is given where it ends well below the cells' lowest transitions. The index is at 633 nm, from ε∞ in a finite field, with that spectrum's dispersion.", "check_against_measurements": {"summary": "Against measurements on dense films and bulk glasses of oxides and oxynitrides, this method's mean error, and its root-mean-square error in a change, were: density 1% low and 5% (45 cases); Young's modulus 18% low and 21% (29 cases); index 1% high and 3% (34 cases); dielectric constant κ 3% low and 37% (76 cases); Tauc gap 13% low and 23% (31 cases, and 1 with no value). Over amorphous materials of all sorts, they were 1% high and 2% for 50 bond lengths, and 1% high and 13% for 53 coordination numbers. No formation energy or thermal conductivity was compared.", "properties": {"density": {"bar": "met", "least_change_taken_as_resolved": "12%"}, "Young's modulus": {"bar": "missed, with an error in a change of 21% (23% among films), against a bar of 11% and 64% for predicting no change", "least_change_taken_as_resolved": "26%"}, "refractive index": {"bar": "missed, with an error in a change of 4.1% among films, against a bar of 3.5% and 19% for predicting no change", "least_change_taken_as_resolved": "7%"}, "dielectric constant κ": {"bar": "missed, with an error in a change of 37% (45% among films), against a bar of 15% and 90% for predicting no change", "least_change_taken_as_resolved": "57%"}, "Tauc gap": {"bar": "missed, with an error in a change of 23%, against a bar of 9% and 39% for predicting no change", "least_change_taken_as_resolved": "26%"}, "mean bond length": {"bar": "missed, with an error in a change of 2.7% among films, against a bar of 2% and 22% for predicting no change", "least_change_taken_as_resolved": "4%"}, "mean coordination number": {"bar": "missed, with an error in a change of 13% (15% among films), against a bar of 10% and 69% for predicting no change", "least_change_taken_as_resolved": "17%"}}}, "atoms_in_the_cell": {"Hf": 28, "N": 16, "O": 48, "Si": 8}, "density_g_per_cm3": 7.937, "youngs_modulus_gpa": 127.537, "mean_coordination": 5.639, "mean_bond_length_angstrom": 2.058, "formation_energy_ev_per_atom": -2.992, "static_dielectric_constant": 17.005, "refractive_index": 2.104, "tauc_gap_ev": 4.107, "bulk_modulus_gpa": 100.69, "shear_modulus_gpa": 49.476, "electronic_dielectric_constant": 4.257, "hse06_gap_between_levels_at_gamma_ev": 4.202, "failures": [], "structure_from_the_learned_potential": {"cubic_cell_side_angstrom": 10.93, "positions_angstrom": {"Hf": [[1.679, 7.765, 0.641], [7.246, 6.552, 8.93], [3.703, 7.179, 9.067], [6.718, 6.708, 3.563], [3.906, 10.741, 3.518], [8.675, 2.675, 10.925], [2.82, 10.81, 9.695], [1.358, 4.702, 5.438], [4.262, 3.186, 4.725], [2.138, 4.44, 9.649], [3.305, 2.105, 1.0], [3.466, 6.361, 3.734], [0.441, 4.19, 2.032], [10.22, 4.228, 7.865], [5.031, 0.915, 6.936], [7.501, 10.053, 7.448], [7.63, 1.154, 3.06], [9.342, 1.488, 6.205], [1.24, 1.48, 4.248], [9.487, 8.678, 2.7], [9.319, 4.199, 4.774], [1.53, 1.953, 7.276], [10.177, 6.022, 10.498], [1.397, 8.857, 4.894], [0.264, 7.207, 7.847], [0.171, 0.335, 1.582], [5.137, 8.816, 0.62], [7.055, 3.173, 8.003]], "N": [[0.861, 10.923, 8.774], [6.189, 10.729, 3.425], [6.331, 5.162, 7.768], [3.224, 8.853, 10.255], [10.171, 1.301, 10.876], [5.996, 9.664, 6.017], [0.157, 4.518, 9.708], [10.852, 3.06, 5.837], [5.079, 2.934, 7.021], [0.349, 2.117, 2.573], [0.638, 8.874, 6.805], [0.388, 0.553, 6.057], [4.358, 1.119, 10.406], [10.925, 4.887, 3.819], [1.693, 10.552, 3.612], [9.432, 4.367, 1.127]], "O": [[6.42, 10.283, 0.102], [8.452, 3.896, 9.308], [5.6, 7.33, 9.92], [10.389, 2.121, 8.244], [3.932, 4.949, 8.686], [8.693, 2.272, 4.373], [7.472, 2.16, 1.428], [2.017, 6.524, 8.094], [4.069, 10.035, 1.737], [3.208, 0.631, 7.685], [1.541, 3.983, 7.581], [4.503, 1.119, 5.086], [2.451, 2.633, 5.52], [8.558, 3.518, 6.729], [3.963, 4.939, 5.931], [2.029, 6.845, 5.015], [10.611, 8.303, 4.13], [5.137, 7.306, 4.796], [5.881, 10.721, 8.585], [6.904, 4.959, 1.915], [4.311, 7.952, 7.302], [6.042, 2.777, 3.552], [9.363, 6.222, 8.513], [0.098, 9.085, 1.404], [3.313, 1.797, 3.033], [9.187, 10.712, 2.522], [7.782, 5.42, 4.589], [0.257, 7.667, 9.877], [8.271, 10.658, 5.303], [3.546, 9.253, 5.033], [2.121, 3.673, 0.696], [8.089, 6.284, 10.835], [0.468, 6.217, 1.2], [2.661, 4.486, 3.733], [4.847, 3.405, 1.227], [1.914, 0.483, 0.519], [2.664, 6.212, 10.606], [6.994, 1.832, 9.764], [5.745, 7.553, 1.982], [1.711, 2.221, 9.456], [10.73, 5.697, 6.477], [7.658, 8.248, 8.073], [5.098, 5.036, 3.444], [7.283, 1.295, 7.061], [7.658, 8.491, 4.031], [2.763, 7.473, 2.307], [9.436, 10.606, 7.616], [8.571, 6.841, 2.309]], "Si": [[6.98, 9.88, 4.618], [8.275, 5.548, 1.355], [4.774, 4.609, 7.333], [0.234, 1.377, 9.551], [5.767, 3.904, 2.406], [5.925, 0.589, 10.082], [0.125, 10.355, 7.343], [4.749, 8.5, 5.886]]}}, "structure_relaxed_by_dft": {"cubic_cell_side_angstrom": 10.914, "positions_angstrom": {"Hf": [[1.651, 7.765, 0.634], [7.239, 6.549, 8.928], [3.718, 7.147, 9.067], [6.707, 6.676, 3.573], [3.922, 10.73, 3.514], [8.655, 2.668, 10.892], [2.819, 10.788, 9.65], [1.418, 4.725, 5.444], [4.276, 3.182, 4.741], [2.13, 4.429, 9.625], [3.283, 2.064, 1.019], [3.501, 6.357, 3.676], [0.475, 4.195, 2.009], [10.209, 4.232, 7.844], [5.033, 0.92, 6.936], [7.494, 10.045, 7.431], [7.629, 1.154, 3.074], [9.332, 1.493, 6.207], [1.276, 1.503, 4.21], [9.449, 8.667, 2.698], [9.348, 4.196, 4.772], [1.518, 1.968, 7.252], [10.14, 6.021, 10.478], [1.413, 8.807, 4.829], [0.266, 7.213, 7.829], [0.168, 0.308, 1.58], [5.085, 8.796, 0.645], [7.056, 3.183, 7.99]], "N": [[0.853, 10.899, 8.736], [6.171, 10.703, 3.402], [6.312, 5.176, 7.753], [3.234, 8.831, 10.267], [10.142, 1.289, 10.864], [5.99, 9.624, 6.009], [0.146, 4.518, 9.694], [10.854, 3.077, 5.87], [5.091, 2.95, 6.966], [0.364, 2.118, 2.541], [0.691, 8.855, 6.759], [0.394, 0.576, 6.032], [4.335, 1.131, 10.367], [0.061, 4.861, 3.821], [1.672, 10.539, 3.579], [9.42, 4.363, 1.134]], "O": [[6.398, 10.246, 0.109], [8.416, 3.919, 9.302], [5.596, 7.327, 9.935], [10.337, 2.118, 8.249], [3.934, 4.921, 8.688], [8.722, 2.266, 4.371], [7.477, 2.204, 1.454], [2.009, 6.497, 8.101], [4.058, 10.135, 1.686], [3.207, 0.656, 7.666], [1.546, 3.988, 7.578], [4.504, 1.101, 5.088], [2.46, 2.65, 5.515], [8.547, 3.53, 6.712], [3.91, 4.942, 5.935], [2.084, 6.828, 4.994], [10.584, 8.267, 4.119], [5.141, 7.251, 4.835], [5.864, 10.693, 8.575], [6.878, 4.963, 1.927], [4.257, 7.962, 7.303], [6.066, 2.739, 3.578], [9.348, 6.221, 8.492], [0.074, 9.062, 1.4], [3.3, 1.795, 3.065], [9.172, 10.703, 2.515], [7.8, 5.409, 4.586], [0.246, 7.67, 9.855], [8.242, 10.658, 5.279], [3.555, 9.225, 4.987], [2.138, 3.657, 0.687], [8.046, 6.267, 10.823], [0.464, 6.202, 1.19], [2.689, 4.488, 3.712], [4.837, 3.346, 1.265], [1.89, 0.468, 0.475], [2.649, 6.207, 10.599], [6.983, 1.815, 9.767], [5.563, 7.496, 2.071], [1.689, 2.216, 9.427], [10.735, 5.707, 6.46], [7.644, 8.254, 8.09], [5.112, 4.977, 3.48], [7.285, 1.302, 7.081], [7.635, 8.471, 4.015], [2.69, 7.545, 2.343], [9.439, 10.559, 7.557], [8.523, 6.852, 2.288]], "Si": [[6.955, 9.86, 4.602], [8.255, 5.534, 1.361], [4.764, 4.614, 7.313], [0.216, 1.354, 9.531], [5.787, 3.858, 2.417], [5.903, 0.574, 10.074], [0.148, 10.332, 7.287], [4.734, 8.47, 5.879]]}}, "run_times": ["melt and quench on the learned potential PET-MAD-S 1.6 (with VASP's single points, to correct its pressure), 6 runs (100 atoms): 3,628 to 6,897 s each on 4 vCPUs (AMD EPYC, Intel Xeon).", "r²SCAN+rVV10 relaxation in VASP, 6 runs (100 atoms): 269 to 921 s each on 16 vCPUs (AMD EPYC, Intel Xeon).", "r²SCAN response to a field in VASP, 4 runs (100 atoms): 851 to 4,048 s each on 16 vCPUs (AMD EPYC, Intel Xeon).", "r²SCAN+rVV10 force constants in VASP, 4 runs (100 atoms): 481 to 1,805 s each on 16 vCPUs (AMD EPYC, Intel Xeon).", "r²SCAN+rVV10 elastic constants in VASP, 6 runs (100 atoms): 765 to 1,446 s each on 16 vCPUs (AMD EPYC, Intel Xeon).", "HSE06 levels in VASP, 4 runs (100 atoms): 170 to 264 s each on 16 vCPUs (AMD EPYC, Intel Xeon).", "r²SCAN optical spectrum in VASP, 4 runs (100 atoms): 527 to 1,026 s each on 16 vCPUs (AMD EPYC, Intel Xeon)."]}